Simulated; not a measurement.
{"formula": "K2AuBi", "space_group": "Cmcm", "property": "Bader charges", "method": {"name": "r²SCAN+rVV10, with Bader's analysis of the density", "program": "our DFT code", "known_error": "In our tests on over 100 crystals, our DFT code's and VASP's mean charges of an element differed by 0.01 e in the median, and by about 0.3 e at most, in perchlorates, where our DFT code's match a calculation with all the electrons."}, "notes": ["A Bader charge is not an oxidation state: in a salt it's usually smaller, and in an alloy it also counts how the atoms share the space.", "Our own script averages the atoms' charges, and gives any maximum of the density on a bond between two like atoms of a non-metal or metalloid to those atoms.", "The values leave out spin–orbit coupling.", "The remaining notes are on the crystal's structure and ground state.", "With spin–orbit coupling a gap in r²SCAN+rVV10 is usually too narrow, so it needn't be nearer the real one than the gap without."], "caution": "The crystal's structure or ground state is in some doubt; see the notes after the results.", "structure": {"cell": {"a": 10.576, "b": 7.872, "c": 6.583}, "sites": [["K", "8g", 0.1702, 0.3214, 0.25], ["Au", "4a", 0, 0, 0], ["Bi", "4c", 0, 0.721, 0.25]], "relaxed_in": "r²SCAN+rVV10", "starting_structure": "a calculated one from the Materials Project"}, "values": {"mean_charges_e": {"K": 0.75, "Au": -0.7, "Bi": -0.8}, "mean_basin_volumes_Å3": {"K": 24.1, "Au": 37.7, "Bi": 51.0}}, "ground_state": {"method": "r²SCAN+rVV10", "program": "our DFT code", "energy_above_hull_meV_per_atom": 0, "magnetic_order": "none"}, "notes_on_the_results": {"notes": ["The remaining notes are on the crystal's structure and ground state.", "Spin–orbit coupling narrows the gap in r²SCAN+rVV10 little, if at all. In our tests on such compounds of Pb, Bi or Po, that gap was typically 20 to 30% narrower than HSE06's, which may itself be too wide."]}, "run_times": {"this_property": ["Our DFT code, r²SCAN+rVV10 single point with Bader charges (8 atoms, 144 k-points): 18 s on 4 vCPUs (AMD EPYC)."]}}